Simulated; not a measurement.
{"material": "amorphous Al₂Ba₂O₅ on Ge", "family": "amorphous insulators on silicon, germanium and other cubic channels", "design": {"channel": "Ge", "host": "Ba", "guest": "Al", "share": 0.5, "nitrogen": 0}, "what": "one periodic stack of amorphous Al₂Ba₂O₅ and Ge(001), with two interfaces", "formula": "Al28Ba28Ge88O86", "method": "A stack is periodic, with two abrupt interfaces on Ge(001), and has no native oxide, interlayer, hydrogen or fixed charge. The insulator has just enough extra anions to take the electrons of the faces' cut bonds. The insulator was melted and quenched between the faces by the learned potential PET-MAD, with every mass set to 25 u, under restraints that keep the channel whole, its back bonds free of anions, the anions apart and the film unpolarised. Then r²SCAN relaxed it for up to about eight steps at one k-point, with the channel's inner planes held, and lined up the two sides by the potentials at their atoms. The insulator's edges are medians over 6 cells of the glass alone, which PET-MAD quenched and r²SCAN relaxed. They are from PBE0 with 1/ε∞ of exact exchange, in one snapshot of PET-MAD's zero-point and 300 K vibrations. The channel's edges are HSE06's at r²SCAN's lattice, with the valence edge raised as spin–orbit coupling raises r²SCAN's. The code is our DFT code, but for the channel's lattice and spin–orbit shift and the glass's ε∞, which are VASP's.", "check_against_measurements": {"summary": "This method failed its check, against internal photoemission from one group on 12 channels and photoemission from seven groups on silicon. Between channels, a change in the insulator's conduction edge over the channel's valence edge was 0.68 eV off (root mean square), where 0.5 was allowed and predicting no change gives 0.70. A change of insulator was 0.69 eV off for electrons, against 0.64, and 0.87 for holes, against 0.92. Without silica, both were about twice as far off as predicting no change. Against internal photoemission, the conduction edges of insulators other than silica lay 0.5 eV too low on silicon, on average, and 0.5 eV too high on germanium. Barriers for holes were 0.7 eV too high on average, and Al₂O₃'s and HfO₂'s on silicon 0.9 to 2.3 eV too high. Nine of the alloy channels weren't compared, SiGe among them. The channel's gap, which the barrier for electrons subtracts, is unchecked, as are the density, the permittivity and the bonds.", "properties": {}}, "caveats": ["The potential feels no long-range field, and it sets where the ions near the interface end up, and so the interface's dipole. Melting eight pairs again in r²SCAN moved their mean barriers by up to 0.7 eV, and the standard errors leave that out.", "A stack has a gap if r²SCAN gives it over 0.3 eV at its one k-point. The others are averaged in, and the mean is unsound if they are the majority.", "By our own rule, a cell is partly crystallised if its cations' strongest Bragg peak is over half a perfect crystal's. Glassy ones have 0.15 to 0.4 of it, and some lie between.", "The hybrid's gaps of these glasses can miss those of real films by about 2 eV either way. Silica's is 9.9 eV against a measured 8.9 (Afanas'ev and Stesmans, 2000)."], "against_photoemission": "This very pair wasn't compared. In the check's Al₂O₃ on Ge, the insulator's conduction edge over the channel's valence edge is 0.58 eV above one group's measured value, and the barrier for holes is 0.48 eV above what follows from that group's gap of the insulator. This design may miss by another amount.", "this_stack": {"electron_barrier_ev": 3.151, "hole_barrier_ev": 1.785, "r2scan_gap_at_one_k_point_ev": 0.827}, "mean_of_all_stacks": {"electron_barrier_ev": 2.662, "hole_barrier_ev": 2.274, "percent_with_a_gap": 70.0}, "partly_crystallised": false, "strongest_bragg_peak_of_the_cations": 0.18, "mean_atom_of_the_channel_faces": {"bonds_to_insulator_anions": 2.062, "bonds_to_insulator_cations": 0.125, "bonds_along_the_face": 0.0, "share_with_under_four_bonds": 0.0}, "largest_force_left_ev_angstrom": 0.26, "quench_ps": 13.8, "structure_from_learned_potential": {"lattice_angstrom": [[11.361, 0.0, 0.0], [0.0, 11.361, 0.0], [0.0, 0.0, 35.708]], "sites_fractional": [["Ge", 0.9696, 0.9856, 0.4049], ["Ge", 0.2606, 0.2942, 0.405], ["Ge", 0.9836, 0.4685, 0.3971], ["Ge", 0.2751, 0.7721, 0.3904], ["Ge", 0.4864, 0.9918, 0.3896], ["Ge", 0.7635, 0.2752, 0.3943], ["Ge", 0.4649, 0.5032, 0.4023], ["Ge", 0.7765, 0.7545, 0.3954], ["Ge", 0.123, 0.3691, 0.3566], ["Ge", 0.368, 0.148, 0.3611], ["Ge", 0.1198, 0.8899, 0.3612], ["Ge", 0.3805, 0.6295, 0.3535], ["Ge", 0.6151, 0.3895, 0.3611], ["Ge", 0.8744, 0.1247, 0.3595], ["Ge", 0.6335, 0.8699, 0.357], ["Ge", 0.8878, 0.6212, 0.3571], ["Ge", 0.9993, 0.2439, 0.3181], ["Ge", 0.2494, 0.0096, 0.3205], ["Ge", 0.0081, 0.7541, 0.319], ["Ge", 0.2479, 0.4998, 0.3181], ["Ge", 0.503, 0.2557, 0.3195], ["Ge", 0.7519, 0.0023, 0.3186], ["Ge", 0.5065, 0.7531, 0.3165], ["Ge", 0.7485, 0.5044, 0.3193], ["Ge", 0.125, 0.125, 0.2784], ["Ge", 0.375, 0.375, 0.2784], ["Ge", 0.125, 0.625, 0.2784], ["Ge", 0.375, 0.875, 0.2784], ["Ge", 0.625, 0.125, 0.2784], ["Ge", 0.875, 0.375, 0.2784], ["Ge", 0.625, 0.625, 0.2784], ["Ge", 0.875, 0.875, 0.2784], ["Ge", 0.0, 0.0, 0.2386], ["Ge", 0.25, 0.25, 0.2386], ["Ge", 0.0, 0.5, 0.2386], ["Ge", 0.25, 0.75, 0.2386], ["Ge", 0.5, 0.0, 0.2386], ["Ge", 0.75, 0.25, 0.2386], ["Ge", 0.5, 0.5, 0.2386], ["Ge", 0.75, 0.75, 0.2386], ["Ge", 0.125, 0.375, 0.1988], ["Ge", 0.375, 0.125, 0.1988], ["Ge", 0.125, 0.875, 0.1988], ["Ge", 0.375, 0.625, 0.1988], ["Ge", 0.625, 0.375, 0.1988], ["Ge", 0.875, 0.125, 0.1988], ["Ge", 0.625, 0.875, 0.1988], ["Ge", 0.875, 0.625, 0.1988], ["Ge", 0.0, 0.25, 0.1591], ["Ge", 0.25, 0.0, 0.1591], ["Ge", 0.0, 0.75, 0.1591], ["Ge", 0.25, 0.5, 0.1591], ["Ge", 0.5, 0.25, 0.1591], ["Ge", 0.75, 0.0, 0.1591], ["Ge", 0.5, 0.75, 0.1591], ["Ge", 0.75, 0.5, 0.1591], ["Ge", 0.125, 0.125, 0.1193], ["Ge", 0.375, 0.375, 0.1193], ["Ge", 0.125, 0.625, 0.1193], ["Ge", 0.375, 0.875, 0.1193], ["Ge", 0.625, 0.125, 0.1193], ["Ge", 0.875, 0.375, 0.1193], ["Ge", 0.625, 0.625, 0.1193], ["Ge", 0.875, 0.875, 0.1193], ["Ge", 0.0033, 0.9993, 0.0795], ["Ge", 0.2537, 0.2503, 0.0792], ["Ge", 0.0035, 0.4984, 0.0779], ["Ge", 0.2559, 0.7435, 0.0759], ["Ge", 0.5015, 0.9942, 0.0793], ["Ge", 0.7575, 0.2479, 0.0793], ["Ge", 0.5045, 0.4956, 0.0771], ["Ge", 0.7496, 0.7508, 0.08], ["Ge", 0.1303, 0.3703, 0.0381], ["Ge", 0.3859, 0.1276, 0.0407], ["Ge", 0.1295, 0.8796, 0.039], ["Ge", 0.3858, 0.6163, 0.0336], ["Ge", 0.6388, 0.3701, 0.0381], ["Ge", 0.8904, 0.1328, 0.039], ["Ge", 0.6185, 0.8627, 0.0384], ["Ge", 0.8884, 0.643, 0.0406], ["Ge", 0.0388, 0.2262, 0.9941], ["Ge", 0.2503, 0.0151, 0.0024], ["Ge", 0.9756, 0.7963, 0.9969], ["Ge", 0.2493, 0.4919, 0.9966], ["Ge", 0.5449, 0.2091, 0.0004], ["Ge", 0.7533, 0.0007, 0.0091], ["Ge", 0.5293, 0.7201, 0.9896], ["Ge", 0.7586, 0.52, 0.0047], ["O", 0.957, 0.3038, 0.7638], ["O", 0.8038, 0.6392, 0.6818], ["O", 0.8973, 0.9663, 0.5999], ["O", 0.5816, 0.4806, 0.8587], ["O", 0.2075, 0.2412, 0.4473], ["Ba", 0.7421, 0.3929, 0.6971], ["O", 0.3456, 0.487, 0.7612], ["O", 0.5263, 0.7651, 0.9429], ["O", 0.0077, 0.2791, 0.6811], ["O", 0.0008, 0.026, 0.4502], ["O", 0.0005, 0.9491, 0.8641], ["Ba", 0.4813, 0.75, 0.5437], ["Ba", 0.2745, 0.5909, 0.6928], ["O", 0.142, 0.8846, 0.8021], ["O", 0.8609, 0.2228, 0.6095], ["Ba", 0.5186, 0.4199, 0.5204], ["O", 0.4978, 0.035, 0.7506], ["Al", 0.1577, 0.7807, 0.7631], ["Ba", 0.6484, 0.4025, 0.924], ["Ba", 0.8605, 0.5828, 0.5381], ["O", 0.6538, 0.0999, 0.9818], ["O", 0.4885, 0.2694, 0.8165], ["O", 0.8806, 0.3609, 0.416], ["O", 0.0033, 0.7562, 0.9495], ["Ba", 0.5365, 0.6097, 0.7619], ["Ba", 0.1514, 0.3258, 0.8778], ["Ba", 0.1661, 0.9716, 0.9138], ["Al", 0.8481, 0.0965, 0.5813], ["O", 0.5007, 0.7506, 0.8225], ["O", 0.2873, 0.7942, 0.7371], ["O", 0.8561, 0.7078, 0.6047], ["O", 0.5795, 0.8019, 0.4684], ["Al", 0.4948, 0.3534, 0.858], ["Al", 0.5682, 0.1661, 0.458], ["O", 0.7131, 0.9332, 0.8969], ["O", 0.5853, 0.756, 0.6987], ["O", 0.0003, 0.2831, 0.9497], ["Ba", 0.7144, 0.0723, 0.7525], ["O", 0.6133, 0.3055, 0.6295], ["Ba", 0.7685, 0.3733, 0.8184], ["Ba", 0.8391, 0.1098, 0.8838], ["Al", 0.5685, 0.1522, 0.839], ["O", 0.1477, 0.3869, 0.8086], ["O", 0.3438, 0.4145, 0.6324], ["O", 0.2221, 0.6933, 0.4285], ["O", 0.282, 0.1749, 0.9136], ["O", 0.6307, 0.1447, 0.5006], ["O", 0.3905, 0.8724, 0.4115], ["O", 0.8091, 0.469, 0.6211], ["Al", 0.0371, 0.9946, 0.8182], ["O", 0.5512, 0.0384, 0.6363], ["Al", 0.1864, 0.4716, 0.529], ["Al", 0.6245, 0.6552, 0.4636], ["Ba", 0.1277, 0.7491, 0.5973], ["O", 0.1661, 0.2225, 0.7482], ["O", 0.8327, 0.4718, 0.9637], ["Al", 0.0844, 0.2543, 0.7894], ["O", 0.444, 0.2517, 0.4627], ["O", 0.4588, 0.9777, 0.5615], ["Al", 0.7483, 0.3348, 0.6035], ["O", 0.5014, 0.0198, 0.8488], ["Ba", 0.5867, 0.6411, 0.6356], ["Al", 0.9346, 0.4148, 0.9308], ["Ba", 0.0448, 0.7106, 0.8465], ["O", 0.3233, 0.9485, 0.9659], ["O", 0.069, 0.493, 0.4371], ["Ba", 0.4203, 0.6499, 0.8783], ["Al", 0.3429, 0.538, 0.6016], ["Al", 0.1987, 0.4915, 0.7745], ["O", 0.5258, 0.0244, 0.4381], ["O", 0.216, 0.5337, 0.5734], ["O", 0.6902, 0.0919, 0.5746], ["O", 0.0791, 0.1463, 0.8243], ["O", 0.7135, 0.3326, 0.5545], ["Al", 0.4735, 0.3659, 0.6542], ["Al", 0.5932, 0.1686, 0.6576], ["Ba", 0.4396, 0.9215, 0.6934], ["Al", 0.1116, 0.6446, 0.9351], ["O", 0.4676, 0.2323, 0.6794], ["O", 0.0323, 0.5771, 0.6442], ["Al", 0.062, 0.3151, 0.7243], ["O", 0.3823, 0.3846, 0.8904], ["O", 0.6484, 0.6089, 0.9806], ["Ba", 0.3755, 0.9269, 0.7987], ["Al", 0.7379, 0.7812, 0.6958], ["O", 0.7219, 0.4791, 0.761], ["Al", 0.7157, 0.1889, 0.5365], ["O", 0.7785, 0.8748, 0.6593], ["O", 0.657, 0.8547, 0.5884], ["O", 0.8738, 0.7377, 0.8016], ["O", 0.3162, 0.4472, 0.42], ["O", 0.0354, 0.5224, 0.9154], ["Ba", 0.9258, 0.5815, 0.7465], ["Al", 0.3095, 0.2341, 0.4875], ["Ba", 0.3928, 0.2582, 0.7488], ["O", 0.8624, 0.8706, 0.4159], ["Ba", 0.1339, 0.8234, 0.4898], ["O", 0.6503, 0.6033, 0.508], ["Ba", 0.5073, 0.0184, 0.9209], ["O", 0.9186, 0.9848, 0.7863], ["O", 0.3355, 0.6704, 0.6281], ["Al", 0.9056, 0.8441, 0.7668], ["O", 0.1199, 0.4595, 0.7311], ["O", 0.7167, 0.1633, 0.6868], ["O", 0.5832, 0.2378, 0.8811], ["O", 0.2772, 0.1112, 0.5134], ["O", 0.1491, 0.6369, 0.7855], ["O", 0.5123, 0.5631, 0.4442], ["Ba", 0.8069, 0.9193, 0.4937], ["Al", 0.3294, 0.9832, 0.5343], ["Ba", 0.6836, 0.8726, 0.8286], ["O", 0.3668, 0.8948, 0.4935], ["O", 0.2282, 0.8812, 0.5526], ["O", 0.2897, 0.3988, 0.96], ["O", 0.0399, 0.4209, 0.532], ["O", 0.687, 0.2091, 0.4302], ["O", 0.285, 0.3598, 0.5144], ["O", 0.7816, 0.8509, 0.7374], ["Al", 0.5796, 0.9928, 0.5906], ["O", 0.9395, 0.7738, 0.5164], ["Al", 0.3597, 0.2937, 0.9313], ["O", 0.5274, 0.4805, 0.6817], ["Ba", 0.0701, 0.3774, 0.6177], ["O", 0.4913, 0.2526, 0.9559], ["Ba", 0.7681, 0.7613, 0.928], ["Al", 0.8823, 0.6009, 0.6399], ["Ba", 0.0051, 0.2556, 0.4868], ["Ba", 0.9137, 0.0701, 0.6713], ["O", 0.216, 0.581, 0.4945], ["O", 0.4748, 0.546, 0.5766], ["Al", 0.2091, 0.5505, 0.4476], ["O", 0.7421, 0.6615, 0.4322], ["O", 0.0236, 0.7944, 0.7391], ["O", 0.7126, 0.1371, 0.8223], ["O", 0.1989, 0.7124, 0.9012], ["Al", 0.7973, 0.8499, 0.6114], ["O", 0.8551, 0.3603, 0.8926], ["O", 0.129, 0.1018, 0.9809], ["O", 0.8653, 0.1352, 0.5331], ["O", 0.1651, 0.6082, 0.9794], ["Al", 0.4634, 0.8913, 0.4582], ["O", 0.8514, 0.899, 0.9826]]}, "structure_after_r2scan": {"lattice_angstrom": [[11.361, 0.0, 0.0], [0.0, 11.361, 0.0], [0.0, 0.0, 35.708]], "sites_fractional": [["Ge", 0.9584, 0.9862, 0.4057], ["Ge", 0.2675, 0.2842, 0.4079], ["Ge", 0.978, 0.4622, 0.396], ["Ge", 0.2654, 0.7709, 0.3896], ["Ge", 0.4808, 0.987, 0.3892], ["Ge", 0.7505, 0.2757, 0.3947], ["Ge", 0.454, 0.5077, 0.4013], ["Ge", 0.7694, 0.7523, 0.3965], ["Ge", 0.125, 0.3619, 0.3583], ["Ge", 0.3667, 0.1426, 0.3602], ["Ge", 0.111, 0.8903, 0.3618], ["Ge", 0.3708, 0.6312, 0.3522], ["Ge", 0.6076, 0.3908, 0.3605], ["Ge", 0.866, 0.1264, 0.3601], ["Ge", 0.629, 0.8674, 0.3578], ["Ge", 0.881, 0.619, 0.3581], ["Ge", 0.9979, 0.243, 0.3183], ["Ge", 0.2451, 0.0056, 0.3201], ["Ge", 0.0035, 0.7509, 0.3191], ["Ge", 0.2427, 0.4948, 0.3177], ["Ge", 0.5008, 0.2535, 0.3188], ["Ge", 0.749, 0.9995, 0.3185], ["Ge", 0.5039, 0.7513, 0.3161], ["Ge", 0.7456, 0.5031, 0.3189], ["Ge", 0.125, 0.125, 0.2784], ["Ge", 0.375, 0.375, 0.2784], ["Ge", 0.125, 0.625, 0.2784], ["Ge", 0.375, 0.875, 0.2784], ["Ge", 0.625, 0.125, 0.2784], ["Ge", 0.875, 0.375, 0.2784], ["Ge", 0.625, 0.625, 0.2784], ["Ge", 0.875, 0.875, 0.2784], ["Ge", 0.0, 0.0, 0.2386], ["Ge", 0.25, 0.25, 0.2386], ["Ge", 0.0, 0.5, 0.2386], ["Ge", 0.25, 0.75, 0.2386], ["Ge", 0.5, 0.0, 0.2386], ["Ge", 0.75, 0.25, 0.2386], ["Ge", 0.5, 0.5, 0.2386], ["Ge", 0.75, 0.75, 0.2386], ["Ge", 0.125, 0.375, 0.1988], ["Ge", 0.375, 0.125, 0.1988], ["Ge", 0.125, 0.875, 0.1988], ["Ge", 0.375, 0.625, 0.1988], ["Ge", 0.625, 0.375, 0.1988], ["Ge", 0.875, 0.125, 0.1988], ["Ge", 0.625, 0.875, 0.1988], ["Ge", 0.875, 0.625, 0.1988], ["Ge", 0.0, 0.25, 0.1591], ["Ge", 0.25, 0.0, 0.1591], ["Ge", 0.0, 0.75, 0.1591], ["Ge", 0.25, 0.5, 0.1591], ["Ge", 0.5, 0.25, 0.1591], ["Ge", 0.75, 0.0, 0.1591], ["Ge", 0.5, 0.75, 0.1591], ["Ge", 0.75, 0.5, 0.1591], ["Ge", 0.125, 0.125, 0.1193], ["Ge", 0.375, 0.375, 0.1193], ["Ge", 0.125, 0.625, 0.1193], ["Ge", 0.375, 0.875, 0.1193], ["Ge", 0.625, 0.125, 0.1193], ["Ge", 0.875, 0.375, 0.1193], ["Ge", 0.625, 0.625, 0.1193], ["Ge", 0.875, 0.875, 0.1193], ["Ge", 0.0013, 0.0005, 0.08], ["Ge", 0.2533, 0.2507, 0.0803], ["Ge", 0.0013, 0.4998, 0.0789], ["Ge", 0.2532, 0.7437, 0.0767], ["Ge", 0.4999, 0.9944, 0.0801], ["Ge", 0.7547, 0.2496, 0.0796], ["Ge", 0.5025, 0.4964, 0.0774], ["Ge", 0.7491, 0.7496, 0.0803], ["Ge", 0.1271, 0.371, 0.0405], ["Ge", 0.38, 0.1241, 0.0415], ["Ge", 0.1252, 0.8782, 0.0398], ["Ge", 0.3795, 0.6158, 0.0343], ["Ge", 0.6323, 0.3675, 0.0377], ["Ge", 0.8866, 0.1335, 0.0398], ["Ge", 0.6156, 0.8618, 0.0398], ["Ge", 0.8827, 0.6377, 0.0402], ["Ge", 0.0358, 0.2292, 0.9967], ["Ge", 0.2432, 0.0142, 0.0031], ["Ge", 0.9682, 0.7954, 0.9985], ["Ge", 0.2437, 0.4889, 0.9984], ["Ge", 0.5358, 0.2046, 0.0005], ["Ge", 0.7486, 0.0, 0.0115], ["Ge", 0.5239, 0.7202, 0.9919], ["Ge", 0.7502, 0.5172, 0.0041], ["O", 0.9178, 0.3028, 0.7643], ["O", 0.7711, 0.6371, 0.6818], ["O", 0.8539, 0.9699, 0.5973], ["O", 0.5638, 0.4625, 0.8614], ["O", 0.1737, 0.2397, 0.4444], ["Ba", 0.713, 0.3883, 0.6955], ["O", 0.3069, 0.4762, 0.7559], ["O", 0.517, 0.7663, 0.9457], ["O", 0.9569, 0.2874, 0.6805], ["O", 0.9864, 0.023, 0.4516], ["O", 0.9914, 0.9412, 0.8643], ["Ba", 0.4503, 0.7509, 0.5432], ["Ba", 0.2192, 0.5899, 0.6883], ["O", 0.1167, 0.878, 0.7998], ["O", 0.8225, 0.2234, 0.6072], ["Ba", 0.4863, 0.4277, 0.5192], ["O", 0.4562, 0.0251, 0.7489], ["Al", 0.125, 0.7727, 0.7613], ["Ba", 0.642, 0.3819, 0.923], ["Ba", 0.8322, 0.5736, 0.5391], ["O", 0.6464, 0.0959, 0.9843], ["O", 0.4491, 0.2594, 0.8185], ["O", 0.8687, 0.3612, 0.4161], ["O", 0.998, 0.7559, 0.9514], ["Ba", 0.4954, 0.601, 0.7538], ["Ba", 0.1333, 0.306, 0.8755], ["Ba", 0.1507, 0.9549, 0.9147], ["Al", 0.8041, 0.0992, 0.5782], ["O", 0.47, 0.7311, 0.8222], ["O", 0.2516, 0.7841, 0.734], ["O", 0.8181, 0.71, 0.6051], ["O", 0.5601, 0.8034, 0.4694], ["Al", 0.4705, 0.3401, 0.86], ["Al", 0.5369, 0.1749, 0.4539], ["O", 0.6971, 0.9216, 0.8941], ["O", 0.5536, 0.7606, 0.6965], ["O", 0.0002, 0.292, 0.9536], ["Ba", 0.6731, 0.0555, 0.749], ["O", 0.579, 0.3085, 0.63], ["Ba", 0.7313, 0.3622, 0.8144], ["Ba", 0.8177, 0.0978, 0.8725], ["Al", 0.5323, 0.1382, 0.8374], ["O", 0.1194, 0.3783, 0.8067], ["O", 0.3112, 0.4219, 0.6333], ["O", 0.2232, 0.6904, 0.4287], ["O", 0.2635, 0.1657, 0.9157], ["O", 0.5691, 0.1873, 0.5001], ["O", 0.3822, 0.8705, 0.41], ["O", 0.7776, 0.4695, 0.6202], ["Al", 0.0152, 0.9857, 0.8174], ["O", 0.5091, 0.0425, 0.6357], ["Al", 0.1593, 0.4671, 0.5265], ["Al", 0.6089, 0.6581, 0.4645], ["Ba", 0.085, 0.7454, 0.5911], ["O", 0.1218, 0.2178, 0.745], ["O", 0.8197, 0.4723, 0.9623], ["Al", 0.048, 0.2497, 0.7877], ["O", 0.397, 0.243, 0.449], ["O", 0.4231, 0.977, 0.5603], ["Al", 0.7118, 0.3378, 0.603], ["O", 0.4675, 0.0055, 0.8488], ["Ba", 0.5525, 0.6412, 0.6348], ["Al", 0.9253, 0.4109, 0.9308], ["Ba", 0.0262, 0.703, 0.8466], ["O", 0.3121, 0.9438, 0.9669], ["O", 0.0585, 0.4984, 0.436], ["Ba", 0.4044, 0.6348, 0.8794], ["Al", 0.3078, 0.5398, 0.6003], ["Al", 0.1637, 0.4853, 0.772], ["O", 0.5127, 0.0243, 0.4382], ["O", 0.1825, 0.5239, 0.5719], ["O", 0.6456, 0.0973, 0.5722], ["O", 0.0464, 0.1406, 0.8224], ["O", 0.6769, 0.3402, 0.5545], ["Al", 0.44, 0.372, 0.6553], ["Al", 0.5534, 0.1709, 0.6575], ["Ba", 0.3962, 0.9156, 0.6906], ["Al", 0.1004, 0.6404, 0.9351], ["O", 0.4312, 0.2379, 0.6799], ["O", 0.9996, 0.578, 0.6418], ["Al", 0.0178, 0.315, 0.7234], ["O", 0.3603, 0.3759, 0.8927], ["O", 0.6396, 0.6094, 0.9825], ["Ba", 0.3484, 0.9063, 0.7974], ["Al", 0.7073, 0.7788, 0.696], ["O", 0.6804, 0.471, 0.7598], ["Al", 0.6697, 0.1986, 0.5348], ["O", 0.7542, 0.8765, 0.661], ["O", 0.6188, 0.8583, 0.5908], ["O", 0.8486, 0.7289, 0.8043], ["O", 0.3083, 0.4472, 0.419], ["O", 0.0195, 0.5232, 0.9146], ["Ba", 0.8845, 0.5774, 0.7481], ["Al", 0.2755, 0.2296, 0.4839], ["Ba", 0.3522, 0.2483, 0.7491], ["O", 0.8542, 0.8693, 0.4164], ["Ba", 0.111, 0.8171, 0.486], ["O", 0.6284, 0.6069, 0.5092], ["Ba", 0.4935, 0.0082, 0.9204], ["O", 0.8856, 0.9739, 0.79], ["O", 0.2958, 0.6746, 0.625], ["Al", 0.8742, 0.8357, 0.7687], ["O", 0.0752, 0.4584, 0.7305], ["O", 0.6777, 0.1614, 0.6862], ["O", 0.5597, 0.2205, 0.88], ["O", 0.2483, 0.1102, 0.5111], ["O", 0.1186, 0.6307, 0.7847], ["O", 0.5035, 0.5614, 0.4438], ["Ba", 0.7901, 0.906, 0.4953], ["Al", 0.2977, 0.9816, 0.5317], ["Ba", 0.652, 0.8524, 0.8263], ["O", 0.3416, 0.8951, 0.4912], ["O", 0.1934, 0.8818, 0.5487], ["O", 0.29, 0.3853, 0.966], ["O", 0.0125, 0.4172, 0.5288], ["O", 0.6665, 0.2139, 0.4305], ["O", 0.2584, 0.3567, 0.5101], ["O", 0.7461, 0.8327, 0.7407], ["Al", 0.5404, 0.9955, 0.5904], ["O", 0.9234, 0.7662, 0.5193], ["Al", 0.3435, 0.283, 0.9331], ["O", 0.4995, 0.4848, 0.6821], ["Ba", 0.0317, 0.3765, 0.6154], ["O", 0.4801, 0.2384, 0.9557], ["Ba", 0.7595, 0.7608, 0.9291], ["Al", 0.8486, 0.602, 0.6395], ["Ba", 0.974, 0.2508, 0.4847], ["Ba", 0.8759, 0.0786, 0.6674], ["O", 0.2009, 0.5791, 0.494], ["O", 0.44, 0.5472, 0.5752], ["Al", 0.2006, 0.5478, 0.4469], ["O", 0.7322, 0.6688, 0.4354], ["O", 0.9884, 0.7872, 0.7394], ["O", 0.6713, 0.1253, 0.817], ["O", 0.1863, 0.7118, 0.9018], ["Al", 0.7607, 0.8524, 0.6124], ["O", 0.849, 0.3416, 0.8945], ["O", 0.1212, 0.1026, 0.9843], ["O", 0.8163, 0.1369, 0.5295], ["O", 0.1582, 0.5995, 0.9785], ["Al", 0.4449, 0.8921, 0.4578], ["O", 0.8461, 0.898, 0.9849]]}, "definitions": "The barrier for holes is the channel's valence edge less the insulator's, and that for electrons is the insulator's conduction edge less the channel's. By our own rule, the glass's valence edge passes over one filled level for every 20 anions, which in oxides usually puts it 0.2 to 0.7 eV under the highest, and with nitrogen can put it further. Its conduction edge passes over up to as many empty levels that are spread over fewer than ten atoms.", "run_times": ["r²SCAN and HSE06 on the channel's crystal in our DFT code (8 atoms): 44 s on 16 vCPUs (Intel Xeon).", "melt, quench and vibrations of the glass with PET-MAD, 6 runs (108 atoms): 2,791 to 3,076 s each on 4 vCPUs (AMD EPYC).", "r²SCAN relaxation of the glass in our DFT code, 6 runs (108 atoms): 156 to 1,293 s each on 16 vCPUs (AMD EPYC, Intel Xeon).", "levels of the glass in our DFT code, once with HSE06 and twice with dielectric-dependent PBE0, 6 runs (108 atoms): 213 to 535 s each on 16 vCPUs (AMD EPYC, Intel Xeon).", "melt and quench of the insulator on the channel with PET-MAD, 10 runs (230 atoms): 974 to 2,464 s each on 16 vCPUs (AMD EPYC).", "r²SCAN relaxation of the stack in our DFT code, 10 runs (230 atoms): 240 to 545 s each on 16 vCPUs (AMD EPYC, Intel Xeon)."]}